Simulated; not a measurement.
{"formula": "Tl3Bi2CrSe6", "space_group": "C2/m", "property": "Bader charges", "method": {"name": "r²SCAN+rVV10, with Bader's analysis of the density", "program": "our DFT code", "known_error": "In our tests on over 100 crystals, our DFT code's and VASP's mean charges of an element differed by 0.01 e in the median, and by about 0.3 e at most, in perchlorates, where our DFT code's match a calculation with all the electrons."}, "notes": ["A Bader charge is not an oxidation state: in a salt it's usually smaller, and in an alloy it also counts how the atoms share the space.", "Our own script averages the atoms' charges, and gives any maximum of the density on a bond between two like atoms of a non-metal or metalloid to those atoms.", "The values leave out spin–orbit coupling.", "The remaining notes are on the crystal's structure and ground state.", "Without spin–orbit coupling, the gap in r²SCAN+rVV10 of a compound of Pb, Bi or Po can be far wider than the real one, as it is in PbTe and Bi₂Te₃.", "With spin–orbit coupling a gap in r²SCAN+rVV10 is usually too narrow, so it needn't be nearer the real one than the gap without.", "r²SCAN+rVV10 can choose the wrong magnetic order, or give one to a crystal that really has none."], "caution": "The crystal's structure or ground state is in some doubt; see the notes after the results.", "values": {"mean_charges_e": {"Tl": 0.54, "Bi": 1.13, "Cr": 1.28, "Se": -0.86}, "mean_basin_volumes_Å3": {"Tl": 30.0, "Bi": 23.7, "Cr": 11.3, "Se": 29.9}}, "structure": {"cell": {"a": 7.112, "b": 12.224, "c": 7.895, "beta": 107.1}, "sites": [["Tl", "2a", 0, 0, 0], ["Tl", "4g", 0, 0.3225, 0], ["Bi", "4h", 0, 0.166, 0.5], ["Cr", "2d", 0, 0.5, 0.5], ["Se", "4i", 0.2728, 0, 0.711], ["Se", "8j", 0.2141, 0.3511, 0.7]], "relaxed_in": "r²SCAN+rVV10", "starting_structure": "a calculated one from the Alexandria database"}, "ground_state": {"method": "r²SCAN+rVV10", "program": "our DFT code", "energy_above_hull_meV_per_atom": 27, "magnetic_order": "ferromagnetic", "kind_of_order_is_decided_in_this_method": false}, "notes_on_the_results": {"notes": ["The remaining notes are on the crystal's structure and ground state.", "The magnetic order is undecided, since the lowest states are too close to rank with confidence.", "The gap depends on the order: in r²SCAN+rVV10 and on the same k-points, another state, with opposed spins and no net moment, has a gap that is 0.22 eV wider."]}, "run_times": {"this_property": ["Our DFT code, r²SCAN+rVV10 single point with Bader charges (12 atoms, 192 k-points, spin-polarised): 75 s on 16 vCPUs (Intel Xeon)."]}}